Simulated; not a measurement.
{"formula": "VO", "space_group": "Fm-3m", "property": "the elastic constants, and the bulk, shear and Young's moduli, in a hybrid", "method": {"name": "small strains in a hybrid, starting from the crystal as relaxed in r²SCAN0", "program": "dft", "run_in": "r²SCAN0", "as_run": ["The DFT code strained the relaxed crystal in r²SCAN0. Its stresses aren't corrected for its coarse k-mesh, since r²SCAN may not hold this insulator's state."], "in_general": "The crystal is strained slightly along each independent direction, in the hybrid that relaxed it and its own magnetic order. Each cell's atoms are relaxed on a coarse k-mesh, and r²SCAN's change of stress on a fine one corrects for that, except in a magnetic or correlated insulator, or where a strain nearly closes r²SCAN's gap. The moduli are Hill's means at 0 K. The DFT code relaxes the crystal and each strained cell's atoms, and gives the stresses. Our own scripts combine them and fit the constants.", "caveats": ["Real VO has many of both its V and its O sites empty. This is the ideal structure, with none empty."]}, "caution": "Some of these results are doubtful; see the notes after them.", "values": {"bulk_modulus_in_GPa": 191, "shear_modulus_in_GPa": 115, "Young's_modulus_in_GPa": 288}, "structure": {"cell": {"a": 4.298}, "sites": [["V", "4a", 0, 0, 0], ["O", "4b", 0.5, 0.5, 0.5]], "relaxed_in": "r²SCAN0", "starting_structure": "a calculated one from the Materials Project"}, "notes_on_the_results": {"notes": ["The DFT code strained the relaxed crystal in r²SCAN0. Its stresses aren't corrected for its coarse k-mesh, since r²SCAN may not hold this insulator's state.", "Elastic constants in GPa (atoms relaxed under strains of about 1%, averaged over magnetic domains): C₁₁ = 464, C₁₂ = 54.8, C₄₄ = 76.8.", "A polycrystal, by Hill's mean: bulk modulus 191 GPa, shear modulus 115 GPa, Young's modulus 288 GPa, Poisson's ratio 0.25."]}, "run_times": {"this_calculation": ["r²SCAN0 relaxation in a fixed cell for the elastic constants, 7 runs (8 atoms, 90 k-points, spin-polarised): from 2.5 min (2 steps) to 5.6 min (5 steps) on 16 vCPUs (AMD EPYC), summing to 30 min."]}}